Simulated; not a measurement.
{"formula": "Al7BN8", "space_group": "Cm", "property": "point defect", "of": {"defect": "Sb on Al's site", "site": ["Al", "4b", 0.3422, 0.2446, 0.1726]}, "method": {"name": "HSE06 supercell at one k-point, with the atoms relaxed from where r²SCAN left them after a search in PBEsol, and corrected for its size, with r²SCAN's changes of energy in a larger supercell of 240 atoms", "program": "VASP 6.6.1, with our DFT code for the band gap and the permittivities, and pydefect 0.10.1 for the correction", "known_error": "This sort of defect wasn't checked systematically, but donors' levels deeper than 0.1 eV were 0.3 eV from measured ones on average, and anion vacancies' 0.5 eV; those tests had no larger supercell and no relaxation in the hybrid. This method failed a later check on impurities of many sorts, though it would have passed without the cases in Ge. It missed 11 of 52 measured levels, and we allowed at most a fifth. With each missed one put at a band edge, it was off by 17% of the gap on average, and a guess of mid-gap by 24%. That leaves out 54 more, which it hadn't settled or hadn't been run for. Of the 33 in hosts other than Ge it missed 2, and was off by 9%, against that guess's 24%."}, "notes": ["Only the nearest neighbours are listed, so longer bonds may be left out. An element's sites are numbered in the order in which the structure lists them.", "The remaining notes are on the crystal's structure and ground state.", "The gap in r²SCAN is typically 20 to 30% too narrow, by our tests."], "caution": "Some of these results are doubtful; see the notes after them.", "values": {"host_band_gap_eV": 5.06, "stable_charges": [2, 1, 0, -2], "transition_levels": [{"charges": "+2/+1", "above_valence_band_eV": 2.73, "below_conduction_band_eV": 2.32}, {"charges": "+1/0", "above_valence_band_eV": 2.8, "below_conduction_band_eV": 2.26}, {"charges": "0/-2", "above_valence_band_eV": 4.44, "below_conduction_band_eV": 0.62}], "capture_of_a_carrier": {"charge_before": 1, "captures": "hole", "zero_phonon_line_eV": 2.73, "relaxation_energy_eV": 1.35, "mean_phonon_energy_meV": 70, "huang_rhys_factor": 19.2, "classical_barrier_to_nonradiative_capture_eV": 0.36, "emission_peak_if_radiative_eV": 1.39, "emission_width_at_300_K_eV": 0.77}}, "structure": {"cell": {"a": 9.765, "b": 6.091, "c": 7.182, "beta": 132.7}, "sites": [["Al", "2a", 0, 0, 0], ["Al", "2a", 0.0951, 0, 0.6771], ["Al", "2a", 0.5158, 0, 0.004], ["Al", "4b", 0.2637, 0.2519, 0.5113], ["Al", "4b", 0.3422, 0.2446, 0.1726], ["B", "2a", 0.5887, 0, 0.6741], ["N", "2a", 0.3235, 0, 0.0039], ["N", "2a", 0.4203, 0, 0.6709], ["N", "2a", 0.7938, 0, 0.9766], ["N", "2a", 0.9055, 0, 0.6749], ["N", "4b", 0.0727, 0.2707, 0.5221], ["N", "4b", 0.1504, 0.2458, 0.1743]], "relaxed_in": "r²SCAN", "starting_structure": "an ordered model of a disordered alloy, made by putting other elements into a structure from the Materials Project or the Crystallography Open Database and relaxing it with the learned potential PET-OMat"}, "ground_state": {"method": "r²SCAN", "program": "our DFT code", "energy_above_hull_meV_per_atom": 136, "magnetic_order": "none"}, "notes_on_the_results": {"notes": ["Charges from +2 to −4 were calculated, in a supercell of 96 atoms whose images lie 9.8 Å apart. There, at one mean-value k-point, away from Γ, VASP relaxed 99 defect structures with PBEsol, and then, with r²SCAN, the best at each charge that the defect held. A relaxation stops, often at its first step in the second functional, once it is predicted to gain under 4 meV more in the first or 8 meV in the second, and that gain is counted. One that runs out of steps may have up to 50 meV left. The size correction (after Kumagai and Oba) uses a static permittivity of 8.9 to 9.6 by axis. Each of three sites of Al had its own search through the charges. The numbers here are for the site Al5, on which the defect costs least in r²SCAN, to within 0.05 eV, at a charge of 0. Of the five sites that Al has, only three were calculated.", "VASP then relaxed the perfect cell and seven of the defect's structures in HSE06, on the same lattice. The perfect cell's atoms moved by up to 0.01 Å, which gained 0.01 eV, and the defect's structures were given the same moves beforehand. The valence-band top is the perfect cell's highest level, moved by r²SCAN's step from its k-point to the true top. The gap of 5.06 eV is HSE06's by our DFT code on r²SCAN's structure, less the 0.03 eV by which relaxing narrowed it at the cell's k-point.", "With r²SCAN, VASP also relaxed the states that are stable or nearly so in a larger supercell, of 240 atoms whose images lie 14.4 Å apart, and corrected them likewise. That changed their energies by −0.09 eV at +2, −0.04 eV at +1, −0.05 eV at 0, +0.03 eV at −1 and +0.05 eV at −2. HSE06 wasn't run in that cell, and its energies at those charges are given the same changes.", "As the Fermi level rises through the gap, the defect's charge goes from +2 to +1, then 0, then −2. (+2/+1) lies 2.73 eV above the valence-band top and 2.32 eV below the conduction-band bottom. (+1/0) lies 2.80 eV above the valence-band top and 2.26 eV below the conduction-band bottom. (0/−2) lies 4.44 eV above the valence-band top and 0.62 eV below the conduction-band bottom. It takes more than one electron at once (negative U), and there the charge −1 lies 0.30 eV higher.", "Counting from the valence-band top, the study from r²SCAN's energies, in HSE06's gap of 5.09 eV on r²SCAN's structure, has (+2/+1) at 2.77 eV; (+1/0) at 2.97 eV; (0/−2) at 4.55 eV.", "At a charge of +2, it has 4 N at 1.95 to 1.99 Å, where Al had 4 N at 1.85 to 1.93 Å. At a charge of +1, with one unpaired electron and 77% of the atoms' spin on two N and one Sb, it has 4 N at 2.01 to 2.09 Å, where Al had 4 N at 1.85 to 1.93 Å. At a charge of 0, it has 4 N at 2.05 to 2.13 Å, where Al had 4 N at 1.85 to 1.93 Å, and lies 0.3 Å off the site. At a charge of −2, it has 3 N at 2.13 to 2.18 Å, where Al had 4 N at 1.85 to 1.93 Å (of which 1 N is now 2.85 Å away), and lies 0.4 Å off the site, and one N atom has moved 0.8 Å away from the defect's site.", "The defect's own relaxation in HSE06 gained 0.02 eV at +2, 0.02 eV at +1, 0.02 eV at 0, 0.02 eV at −1, 0.02 eV at −2, 0.02 eV at −3 and 0.02 eV at −4.", "At a charge of +1 the defect can capture a hole from the valence-band top, which frees 2.73 eV. The atoms then move, by 2.5 amu^½ Å in mass-weighted distance, and give 1.35 eV to phonons, so the emission peaks at 1.39 eV. Of that relaxation, 0.25 eV is the correction for the cell's size, mostly for the ions' polarisation beyond it. The motion and its forces are only those within the cell. By the forces that set off that motion, the phonons' mean energy is 70 meV, and so the Huang–Rhys factor is 19. That makes the band 0.72 eV wide at half its height in the cold, and 0.77 eV at 300 K. The two states' parabolas cross 0.36 eV up, which is the classical barrier to capture without light. Any error in HSE06's gap passes into these energies. Stiff modes rule the phonons' mean energy, so the Huang–Rhys factor is a lower bound. In our one test, HSE06 put the emission of C in GaN 0.6 eV too low.", "The levels on the other sites are only for information, and are from r²SCAN's energies in the first supercell, counted from HSE06's valence-band top. On Al4 it costs 0.16 eV more in mid-gap, and has (+2/+1) at 2.82 eV; (+1/0) at 3.02 eV; (0/−1) at 4.60 eV; (−1/−2) at 4.94 eV. On Al3 it costs 0.35 eV more in mid-gap, and has (+2/0) at 2.96 eV; (0/−2) at 4.89 eV.", "The charge +1 is stable by only 0.03 eV, which is within this method's error, so it may not be stable at all. HSE06 often makes so wide a gap too narrow, by a few tenths of an eV or, in the widest, by over 2 eV, so levels may lie further from one edge or both than is given, and one just inside the true gap may be missed.", "The functionals r²SCAN, HSE06 and DD-RSH-CAM agree that this defect can turn positive (a donor level) or negative (an acceptor level), but not on its charges: in r²SCAN and HSE06 it is stable at a charge of +2, +1, 0 and −2; in DD-RSH-CAM at +2, +1, 0, −2 and −4. A level counts here however deep it is, and needn't dope the crystal. Of the levels that can be compared, (0/−2) differs most: r²SCAN, HSE06 and DD-RSH-CAM put it 89%, 88% and 84% of the way up their gaps, and differ by 5% of the gap. These results aren't independent: each hybrid starts from r²SCAN's structures and spins and tries no other charge, and r²SCAN takes HSE06's band edges.", "Across a series of dopants on Al's site in this crystal, r²SCAN, HSE06 and DD-RSH-CAM agree on the trend of the levels that all three give as values. Among 6 dopants, 19 pairs of those levels have the same charges and lie at least 5% of the gap apart in some functional, and all three put 19 of these pairs in the same order. That leaves out any level that one of them doesn't settle, on which they may agree less. On whether a dopant can turn positive, negative, both or neither anywhere in the gap, they agree for 6 of the 6 whose stable charges all three give."]}, "run_times": {"this_property": ["Our DFT code, r²SCAN single point (16 atoms, 4×4×4 k-mesh): 10 s on 4 vCPUs (AMD EPYC).", "Our DFT code, HSE06 single point (16 atoms, 32 k-points): 18 s on 16 vCPUs (AMD EPYC).", "Our DFT code, r²SCAN single point with band energies (16 atoms, 108 k-points, bands at 4 k-points): 11 s on 4 vCPUs (AMD EPYC).", "Our DFT code, r²SCAN DFPT Γ-point phonons, permittivity and Born charges with their ground state (16 atoms, 4×4×4 k-mesh, further k-points of its own for the field's response): 24 s on 16 vCPUs (AMD EPYC).", "pydefect, finite-size charge corrections, 102 runs: 1 to 4 s each on 4 vCPUs, summing to 3.8 min.", "Its runs, timed or not, include those on the perfect crystal, and the semilocal search for the defect's structures."]}}